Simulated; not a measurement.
{"formula": "Sr2RhZrO6", "space_group": "C2/m", "property": "electronic permittivity and Born charges", "method": {"name": "HSE06 perturbation theory, with the ions held, on the structure from r²SCAN, in its magnetic order and averaged over that order's domains", "program": "dft", "known_error": "In our tests of HSE06 on 15 magnetic insulators, beside four in which it gave no value or didn't finish, the electronic permittivity was typically 6% from the measured one, and no crystal's mean error was much over 10%, except in two compounds of Eu, whose values were 20 and 51% too high, but no tested crystal had a moment on a 4d or 5d metal."}, "notes": ["HSE06, or a U, can also open a gap in a crystal that is really a metal, and an insulator's response then doesn't apply to it.", "The indices and the reflectance, at normal incidence, hold well below the gap and above the vibrations, and the polarisability is by Clausius and Mossotti's relation. A single permittivity is a mean over directions, and the single index and the reflectance follow from the mean electronic permittivity. The principal indices are listed lowest first, and the birefringence is their spread.", "Tensors have x along a and y in the plane of a and b, and a Born tensor is that of the atom at its site's listed position, with a row for each direction of the field. An element's sites are numbered in the structure's order.", "The structure's stability wasn't tested in HSE06.", "The remaining notes are on the crystal's structure and ground state.", "Without a U, r²SCAN can turn an insulating oxide or halide with moments into a metal.", "r²SCAN can give a metal moments that are too large, or that the real one lacks, and can choose the wrong order."], "caution": "Some of these results are doubtful; see the notes after them.", "structure": {"cell": {"a": 9.81, "b": 5.664, "c": 5.714, "beta": 125.44}, "sites": [["Sr", "4i", 0.2512, 0, 0.7551], ["Rh", "2a", 0, 0, 0], ["Zr", "2d", 0, 0.5, 0.5], ["O", "4i", 0.2443, 0, 0.3002], ["O", "8j", 0.0294, 0.2451, 0.7848]], "relaxed_in": "r²SCAN", "starting_structure": "a guess, made by putting other elements into another crystal's structure, and relaxing or resizing it with learned potentials"}, "values": {"electronic_permittivity": 5.53, "refractive_index": 2.35, "principal_refractive_indices": [2.329, 2.344, 2.38], "birefringence": 0.051, "reflectance_below_the_gap": 0.163, "electronic_polarisability_Å3_per_formula_unit": 18.6, "electronic_permittivity_tensor": [[5.59, 0, 0.11], [0, 5.5, 0], [0.11, 0, 5.5]], "born_charges_e": [{"site": "Sr", "mean": 2.53, "tensor": [[2.48, 0, 0.01], [0, 2.54, 0], [-0.05, 0, 2.56]]}, {"site": "Rh", "mean": 4.64, "tensor": [[4.79, 0, 0.32], [0, 4.4, 0], [-0.14, 0, 4.71]]}, {"site": "Zr", "mean": 7.06, "tensor": [[6.97, 0, -0.62], [0, 6.99, 0], [0.74, 0, 7.21]]}, {"site": "O1", "mean": -2.84, "tensor": [[-3.9, 0, -1.57], [0, -1.51, 0], [-1.63, 0, -3.1]]}, {"site": "O2", "mean": -2.77, "tensor": [[-2.24, -1.0, 0.85], [-0.93, -3.36, 1.48], [0.69, 1.4, -2.71]]}]}, "ground_state": {"method": "r²SCAN", "program": "dft", "energy_above_hull_meV_per_atom": 0, "magnetic_order": "ferromagnetic"}, "notes_on_the_results": {"notes": ["The crystal has no gap in r²SCAN, and a separate run found one of 0.52 eV in HSE06.", "Where the gap without exact exchange is narrow or closed, as it is here, HSE06's electronic permittivity can be far off.", "The remaining notes are on the crystal's structure and ground state.", "The crystal's relaxation began in space group P-1 with 10 atoms in the primitive cell, and ended within 0.03 Å of the higher symmetry of space group C2/m.", "The ground state leaves out spin–orbit coupling, which is strong on Rh, and can change or remove the moments, and with them the order and any gap."]}, "run_times": {"this_property": ["HSE06 single point (10 atoms, 4×4×4 k-mesh, spin-polarised): 3.4 min on 16 vCPUs (AMD EPYC).", "HSE06 DFPT permittivity and Born charges with their ground state (10 atoms, 4×4×4 k-mesh, 4×4×4 k-mesh for the field's response in a reduced basis, 3×3×3 k-mesh for the exact exchange in that response, spin-polarised): 26 min on 16 vCPUs (AMD EPYC).", "Together these used 7.8 vCPU-hours."]}}